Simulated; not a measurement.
{"material": "amorphous Bi₅₆Zr₂₇Zn₁₇ oxide", "family": "optical oxide films and glasses", "design": {"base": "Bi", "second": "Zn", "second_percent": 17, "third": "Zr", "third_percent": 27, "fourth": null, "fourth_percent": 0}, "nominal_atomic_percent": {"Bi": 21.96, "O": 60.78, "Zn": 6.67, "Zr": 10.59}, "method": "The learned potential PET-MAD-S 1.6 cooled 6 melts of about 100 atoms (starting temperature 4000 to 4400 K) at 89 to 98 K/ps, with its pressure corrected to DFT's, to 45% of their starting temperature, and then to 300 K in a few ps. r²SCAN+rVV10 then relaxed each glass's atoms and volume at 0 K. Springs kept the hot anions from pairing. So fast a quench leaves more disorder than a real glass has, and the composition may really crystallise or unmix. VASP then calculated the cells in r²SCAN+rVV10 at one k-point, without spin. A cell counts as relaxed if no force is over 0.15 eV/Å. A learned potential proposes how the ions follow a strain or a field, and directions in which it slides are pinned. That can leave one cell's modulus a fifth too high. The moduli are Voigt's averages, an upper bound. Neighbours are counted within 1.32 times the cation's usual distance to its three nearest anions, and their means are over the cations. The mean bond length averages each kind of bond's median. The formation energy is from the elements' crystals and molecules, whose runs had their own cutoff and k-meshes, with no correction. The electrons' responses are plain r²SCAN's. ε∞ and the Born charges are from our DFT code, by perturbation theory on a 3×3×3 mesh, and the ions' part of κ from its r²SCAN+rVV10 forces at one k-point. For the charges and the ions' part, our DFT code first relaxed each cell's atoms and volume again, in r²SCAN+rVV10. ε∞, the other values and any relaxed structure shown are of the cells as VASP had relaxed them. The spectrum is VASP's, of independent electrons on a 2×2×2 mesh, with the empty bands raised by HSE06's shift. Tauc's line is fitted where α is 30,000 to 200,000 per cm, and no gap is given where it ends well below the cells' lowest transitions. The index is at 633 nm, from our DFT code's ε∞, with that spectrum's dispersion.", "check_against_measurements": {"summary": "Against measurements on dense films and bulk glasses of oxides and oxynitrides, this method's mean error, and its root-mean-square error in a change, were: density 1% low and 5% (45 cases); Young's modulus 18% low and 21% (29 cases); index 1% high and 3% (34 cases); dielectric constant κ 3% low and 37% (76 cases); Tauc gap 13% low and 23% (31 cases, and 1 with no value). Over amorphous materials of all sorts, they were 1% high and 2% for 50 bond lengths, and 1% high and 13% for 53 coordination numbers. No formation energy or thermal conductivity was compared. Those cases had ε∞, the Born charges and the forces from VASP, so the index and κ with our DFT code's haven't been compared with measurements.", "properties": {"density": {"bar": "met", "least_change_taken_as_resolved": "12%"}, "Young's modulus": {"bar": "missed, with an error in a change of 21% (23% among films), against a bar of 11% and 64% for predicting no change", "least_change_taken_as_resolved": "26%"}, "refractive index": {"bar": "missed, with an error in a change of 4.1% among films, against a bar of 3.5% and 19% for predicting no change", "least_change_taken_as_resolved": "7%"}, "dielectric constant κ": {"bar": "missed, with an error in a change of 37% (45% among films), against a bar of 15% and 90% for predicting no change", "least_change_taken_as_resolved": "57%"}, "Tauc gap": {"bar": "missed, with an error in a change of 23%, against a bar of 9% and 39% for predicting no change", "least_change_taken_as_resolved": "26%"}, "mean bond length": {"bar": "missed, with an error in a change of 2.7% among films, against a bar of 2% and 22% for predicting no change", "least_change_taken_as_resolved": "4%"}, "mean coordination number": {"bar": "missed, with an error in a change of 13% (15% among films), against a bar of 10% and 69% for predicting no change", "least_change_taken_as_resolved": "17%"}}}, "density_g_per_cm3": {"mean": 7.271, "standard_error": 0.055, "cells": 6}, "youngs_modulus_gpa": {"mean": 61.71, "standard_error": 2.294, "cells": 6}, "refractive_index": {"mean": 2.302, "standard_error": 0.016, "cells": 4}, "static_dielectric_constant": {"mean": 25.849, "standard_error": 1.772, "cells": 4}, "tauc_gap_ev": {"mean": 3.32, "standard_error": 0.029, "cells": 4}, "mean_coordination": {"mean": 5.157, "standard_error": 0.058, "cells": 6}, "mean_bond_length_angstrom": {"mean": 2.184, "standard_error": 0.005, "cells": 6}, "formation_energy_ev_per_atom": {"mean": -2.051, "standard_error": 0.013, "cells": 6}, "reuss_lower_bound_on_youngs_modulus_gpa": 57.494, "neighbours": {"Bi": {"O": {"number": 5.015, "median_distance_angstrom": 2.274}}, "O": {"Bi": {"number": 1.809, "median_distance_angstrom": 2.274}, "Zn": {"number": 0.462, "median_distance_angstrom": 1.991}, "Zr": {"number": 1.055, "median_distance_angstrom": 2.114}}, "Zn": {"O": {"number": 4.225, "median_distance_angstrom": 1.991}}, "Zr": {"O": {"number": 6.031, "median_distance_angstrom": 2.114}}}, "spectrum": {"note": "Near and below the gap it includes the defect states that so fast a quench leaves.", "photon_energy_ev": [2.3, 2.8, 3.3, 3.8, 4.3, 4.8, 5.3, 5.8, 6.3], "epsilon_2": [0.0, 0.0, 0.015, 0.436, 1.572, 2.947, 4.619, 5.775, 6.506]}, "notes_on_the_results": {"remarks": ["HSE06's highest filled and lowest empty levels at Γ, which may be a defect's, lie 3.22, 3.47, 3.56, 3.53 eV apart in the cells. It puts the six levels on each side of the gap 0.76 eV further apart, on average, than r²SCAN does.", "Tauc's line is fitted to the cells' mean r²SCAN spectrum of independent electrons, raised by that much, where α is 30,000 to 200,000 cm⁻¹. α first reaches 10,000 cm⁻¹ at 3.55 eV and 100,000 cm⁻¹ at 4.20 eV.", "The cells' own indices are 2.300, 2.271, 2.347, 2.291, and those cells' mean density is 7.319 g/cm³."]}, "run_times": ["r²SCAN response to a field in our DFT code, 8 runs (99 to 102 atoms): 33 to 42 s each on one H100.", "r²SCAN+rVV10 relaxation in our DFT code, 4 runs (99 to 102 atoms): 115 to 326 s each on 8 vCPUs (AMD EPYC, Intel Xeon).", "r²SCAN+rVV10 force constants in our DFT code, along moves proposed by the learned potential PET-MAD-S 1.6, 4 runs (99 to 102 atoms): 174 to 239 s each on 8 vCPUs (AMD EPYC, Intel Xeon)."]}